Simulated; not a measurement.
{"formula": "BaS3O9", "space_group": "P2_1", "property": "spin–orbit splittings at the band edges", "method": {"name": "r²SCAN with spin–orbit coupling", "program": "dft", "known_error": "In our tests on 11 semiconductors with no atom heavier than tellurium, r²SCAN's split-off energies were typically 5% under the measured ones (in Carrier and Wei, arXiv:cond-mat/0403409), while its gaps are usually too narrow, and its spin splittings have had only one test against measurement (Sakano et al., arXiv:1205.3005)."}, "notes": ["The bands, and so the gap, were made self-consistent with spin–orbit coupling, with no atom moved.", "Coordinates of k are in the reciprocal axes of the conventional cell.", "The remaining notes are on the crystal's structure and ground state.", "The gap in r²SCAN is typically 20 to 30% too narrow, by our tests."], "caution": "The crystal's structure or ground state is in some doubt; see the notes after the results.", "values": {"r²SCAN_gap_without_the_coupling_eV": 3.41, "r²SCAN_gap_with_the_coupling_eV": 3.41, "valence_top_at": "zone-boundary point k = (0.5, 0, 0)", "conduction_bottom_at": "Γ", "valence_spin_splitting_meV": 0, "valence_spin_splitting_coefficient_α_eV_Å": "under 0.05", "conduction_spin_splitting_meV": 0, "conduction_spin_splitting_coefficient_α_eV_Å": "under 0.05"}, "structure": {"cell": {"a": 8.088, "b": 7.867, "c": 7.592, "beta": 121.82}, "sites": [["Ba", "2a", 0.2745, 0, 0.3227], ["S", "2a", 0.1066, 0.136, 0.7299], ["S", "2a", 0.2145, 0.5145, 0.2502], ["S", "2a", 0.3748, 0.5221, 0.8743], ["O", "2a", 0.0718, 0.4971, 0.3401], ["O", "2a", 0.0903, 0.5546, 0.0325], ["O", "2a", 0.0181, 0.3013, 0.7036], ["O", "2a", 0.3081, 0.6905, 0.795], ["O", "2a", 0.166, 0.0966, 0.5864], ["O", "2a", 0.2503, 0.0945, 0.944], ["O", "2a", 0.3083, 0.3498, 0.2993], ["O", "2a", 0.3533, 0.6497, 0.3688], ["O", "2a", 0.4278, 0.4149, 0.7565]], "relaxed_in": "r²SCAN", "starting_structure": "a calculated one from the Alexandria database"}, "ground_state": {"method": "r²SCAN", "program": "dft", "energy_above_hull_meV_per_atom": 3, "magnetic_order": "none"}, "notes_on_the_results": {"notes": ["Without the coupling, neither edge is a threefold level that lies clear of the other bands, so no split-off energy is given.", "Spins at the valence edge: the band's two branches lie within 1 meV of each other. Near the zone-boundary point k = (0.5, 0, 0) they have no splitting that is linear in k, or one with a coefficient under 0.05 eV Å. The fit gives about 0.011, which is too small to be resolved here.", "Spins at the conduction edge: the band's two branches lie within 1 meV of each other. Near Γ they have no splitting that is linear in k, or one with a coefficient under 0.05 eV Å.", "The remaining notes are on the crystal's structure and ground state.", "The crystal's relaxation moved far from the starting structure."]}, "run_times": {"this_property": ["r²SCAN+SOC single point with band energies (26 atoms, 3×3×3 k-mesh, with a search for the band edges over many further k-points): 2.1 min on 16 vCPUs (AMD EPYC)."]}}